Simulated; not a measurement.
{"formula": "CdSc2S4", "space_group": "Fd-3m", "property": "relaxed structure and ground state", "method": {"name": "r²SCANh", "program": "dft", "in_general": "The crystal is relaxed with density functional theory in a plane-wave PAW code, using r²SCANh, a hybrid of r²SCAN with a tenth of exact exchange, with spin. DFT starts from a learned potential's guess (PET-MAD or PET-OMat) where that lies near the starting structure, and from the starting structure too where the guess goes far. A few collinear magnetic orders are tried wherever a moment survives, and the relaxation keeps the starting symmetry unless such an order lowers it. All this is at 0 K, for perfectly ordered crystals, without zero-point energy, spin–orbit coupling, a Hubbard U or long-range dispersion forces. Here r²SCAN relaxes each crystal first and searches its magnetic orders. r²SCANh then relaxes it again on a coarser k-mesh, and its energy is corrected to the usual mesh by the change that r²SCAN shows between the two. That leaves an error of about 2 meV per atom in an insulator, and up to 20 in a metal. Where both functionals give a crystal no moments and a gap of over 0.15 eV, and r²SCAN shows that the coarser mesh displaces its structure, that is corrected in the same way."}, "values": {"volume_Å3_per_atom": 22.3, "density_g_per_cm3": 3.52, "formation_energy_eV_per_atom": -1.87, "band_gap_eV": 1.97, "least_direct_gap_eV": 1.97, "magnetic_order": "none"}, "structure": {"origin_choice": 2, "cell": {"a": 10.769}, "sites": [["Cd", "8a", 0.125, 0.125, 0.125], ["Sc", "16d", 0.5, 0.5, 0.5], ["S", "32e", 0.2603, 0.2603, 0.2603]], "relaxed_in": "r²SCANh", "starting_structure": "a calculated one from the Materials Project", "before_relaxation": {"space_group": "Fd-3m", "origin_choice": 2, "cell": {"a": 10.79}, "sites": [["Cd", "8a", 0.125, 0.125, 0.125], ["Sc", "16d", 0.5, 0.5, 0.5], ["S", "32e", 0.2603, 0.2603, 0.2603]]}}, "notes_on_the_results": {"notes": ["Relaxed CdSc₂S₄: space group Fd-3m, 14 atoms in the primitive cell, 22.30 Å³ per atom, 3.52 g/cm³", "Neighbours: Cd has 4 S at 2.52 Å [CdS₄ tetrahedron]. Sc has 6 S at 2.59 Å [ScS₆ octahedron, angles 85 to 95°]. S has 1 Cd at 2.52 Å and 3 Sc at 2.59 Å. The shortest Sc–Sc distance is 3.81 Å.", "Formation energy: −1.870 eV per atom, from hcp Cd (space group P6_3/mmc), hcp Sc (space group P6_3/mmc, ferromagnetic in the lowest state that our search found in r²SCANh, unlike the real metal; the moments lower it by about 75 meV per atom) and orthorhombic S₈ (space group Fddd).", "Magnetism: no moments.", "r²SCAN had relaxed the crystal to 22.33 Å³ per atom.", "Band gap (r²SCANh): 1.97 eV, direct, at Γ. On this structure r²SCAN's gap is 1.36 eV, and direct."]}, "run_times": {"this_calculation": ["r²SCAN single point, 4 runs (14 atoms): from 6 s (16 k-points) to 9 s (5×5×5 k-mesh) on 4 vCPUs (AMD EPYC), summing to 32 s.", "r²SCAN relaxation (14 atoms, 3×3×3 k-mesh, 3 steps): 8 s on 4 vCPUs (AMD EPYC).", "r²SCANh relaxation (14 atoms, 16 k-points, 3 steps): 21 s on 16 vCPUs (AMD EPYC).", "r²SCAN single point with band energies, 2 runs (14 atoms, 3×3×3 k-mesh): 6 s (bands at 2 k-points) and 10 s (bands at 20 k-points) on 4 vCPUs (AMD EPYC).", "r²SCANh single point (14 atoms, 4×4×4 k-mesh): 33 s on 16 vCPUs (AMD EPYC).", "Together these used 18 vCPU-minutes."]}}